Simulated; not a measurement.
{"formula": "La3Rh4Bi2Sb2", "space_group": "P-3m1", "property": "plasma frequency and Fermi velocity", "method": {"name": "r²SCAN", "program": "The DFT code and BoltzTraP2 26.3.1", "known_error": "In our tests on 28 metals, its plasma frequencies missed the measured ones by 13% in the median and were mostly too high, most of all in the magnets Fe and FeSn, at 1.7 and 2.6 times the measured."}, "notes": ["BoltzTraP2 interpolated the bands from 710 irreducible k-points. The sums over the Fermi surface are at 300 K, without spin–orbit coupling. The plasma frequency is Drude's, unscreened. All electrons are taken to have one mean free path λ, which isn't calculated. Correlations that make electrons heavier are left out."], "structure": {"cell": {"a": 4.66, "c": 14.157}, "sites": [["La", "1a", 0, 0, 0], ["La", "2c", 0, 0, 0.2764], ["Rh", "2d", "1/3", "2/3", 0.1281], ["Rh", "2d", "1/3", "2/3", 0.626], ["Bi", "2d", "1/3", "2/3", 0.4311], ["Sb", "2d", "1/3", "2/3", 0.8471]], "relaxed_in": "r²SCAN", "starting_structure": "a calculated one from the Alexandria database"}, "values": {"plasma_frequency_eV": 2.9, "rms_fermi_velocity_1e5_m_per_s": 4.03, "resistivity_times_mean_free_path_1e-16_ohm_m2": 25.3, "lowest_plasma_frequency_eV": 1.7, "highest_plasma_frequency_eV": 3.34, "resistivity_times_mean_free_path_along_best_axis_1e-16_ohm_m2": 19.6, "resistivity_times_mean_free_path_along_worst_axis_1e-16_ohm_m2": 59.4}, "ground_state": {"method": "r²SCAN", "program": "dft", "energy_above_hull_meV_per_atom": 107, "magnetic_order": "none"}, "notes_on_the_results": {"notes": ["The plasma frequency is 3.34 eV in the ab plane and 1.70 along c, with a root mean square of 2.90. On their own k-mesh, these sums have 0.48 states per eV and atom at the Fermi level.", "The resistivity times λ is 19.6 × 10⁻¹⁶ Ω m² in the ab plane and 59.4 along c, with a harmonic mean of 25.3."]}, "run_times": {"this_property": ["r²SCAN single point with band energies, 7 runs (11 atoms, 225 k-points): from 6 s (bands at 50 k-points) to 45 s (bands at 710 k-points) on 16 vCPUs, summing to 3.0 min.", "BoltzTraP2, band interpolation and Boltzmann transport, 4 runs (11 atoms, 8 bands): from 3 s (50 irreducible k-points) to 6 s (710 irreducible k-points) on 4 vCPUs (AMD EPYC), summing to 18 s.", "Together these used 48 vCPU-minutes."]}}